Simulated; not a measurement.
{"formula": "TiCo", "space_group": "Pm-3m", "property": "relaxed structure and ground state", "method": {"name": "r²SCAN+rVV10", "program": "dft", "in_general": "The crystal is relaxed with density functional theory in a plane-wave PAW code, using r²SCAN+rVV10, with spin. That is r²SCAN, a meta-GGA functional, with the nonlocal rVV10 term for dispersion forces. DFT starts from a learned potential's guess (PET-MAD or PET-OMat) where that lies near the starting structure, and from the starting structure too where the guess goes far. A few collinear magnetic orders are tried wherever a moment survives, and the relaxation keeps the starting symmetry unless such an order lowers it. All this is at 0 K, for perfectly ordered crystals, without zero-point energy, spin–orbit coupling or a Hubbard U.", "caveats": ["In our tests, without rVV10, r²SCAN made most magnetic metals' net moments too large, a few by over half. A weak moment can be several times too large, and even a large one may not be real.", "r²SCAN puts the magnetic metals Cr, Fe and Co too low in energy beside many of their compounds, so one that has been made can seem unstable, most of all where that element is among its competing phases. In our tests, the formation energies of CoSb, Co₂P, Zr₂Co, HfCo₂, FeGe, FeSi and Cr₃Si lay about 0.1 to 0.2 eV per atom above measured ones, but those of Pt's alloys with Cr or Fe (CrPt₃, FePt, FePt₃ and Fe₃Pt) lay about as far below."]}, "notes": ["r²SCAN puts the magnetic metals Cr, Fe and Co too low in energy beside many of their compounds, so one that has been made can seem unstable, most of all where that element is among its competing phases. In our tests, the formation energies of CoSb, Co₂P, Zr₂Co, HfCo₂, FeGe, FeSi and Cr₃Si lay about 0.1 to 0.2 eV per atom above measured ones, but those of Pt's alloys with Cr or Fe (CrPt₃, FePt, FePt₃ and Fe₃Pt) lay about as far below.", "In our tests, without rVV10, r²SCAN made most magnetic metals' net moments too large, a few by over half. A weak moment can be several times too large, and even a large one may not be real."], "values": {"volume_Å3_per_atom": 13.21, "density_g_per_cm3": 6.71, "formation_energy_eV_per_atom": -0.409, "cohesive_energy_eV_per_atom": 5.36, "band_gap_eV": 0.0, "magnetic_order": "ferromagnetic", "net_spin_moment_μB_per_formula_unit": 0.89, "largest_atomic_spin_moment_μB": 1.39}, "structure": {"cell": {"a": 2.979}, "sites": [["Ti", "1a", 0, 0, 0], ["Co", "1b", 0.5, 0.5, 0.5]], "relaxed_in": "r²SCAN+rVV10", "starting_structure": "a calculated one from the Materials Project", "before_relaxation": {"space_group": "Pm-3m", "cell": {"a": 2.986}, "sites": [["Ti", "1a", 0, 0, 0], ["Co", "1b", 0.5, 0.5, 0.5]]}}, "notes_on_the_results": {"notes": ["Relaxed TiCo: space group Pm-3m, 2 atoms in the primitive cell, 13.21 Å³ per atom, 6.71 g/cm³", "Neighbours: Ti has 8 Co at 2.58 Å and 6 Ti at 2.98 Å. Co has 8 Ti at 2.58 Å and 6 Co at 2.98 Å.", "Formation energy: −0.409 eV per atom, from ω-Ti (space group P6/mmm, lower in r²SCAN+rVV10 than its usual form) and ferromagnetic fcc Co (space group Fm-3m, lower in r²SCAN+rVV10 than its usual form).", "Cohesive energy: 5.36 eV per atom, from free atoms. The elements' own are Ti 4.92, Co 4.99. The calculated values leave out spin–orbit coupling, which lowers the cohesive energy of this crystal by 0.06 eV per atom, to 5.30. That estimate has only the changes in the elements' own cohesive energies.", "Magnetism: ferromagnetic, with a net moment of 0.89 μB per formula unit (μ₀M = 0.393 T). The moments within atomic spheres, whose radii are about 0.4 of each atom's shortest bond and so grow with it, are Ti −0.25, Co 1.39 μB. The opposed moments on Ti are too small to count in the order's name, and over 0.5 μB they would make it ferrimagnetic.", "This is the lowest state found from seven collinear starts. On the structure relaxed from parallel spins, rougher runs with fewer k-points give the states these energies in meV per Co, by the share of Co–Co pairs that are opposed: parallel, 0; 1/6 at 2.98 Å, +38; 1/3 at 2.98 Å, +87; 2/3 at 2.98 Å, +125; all at 2.98 Å, +162. With each relaxed and with the full k-points, the best other state of short period lies 83 meV per Co higher. An order that turns over less often, as with two layers up and two down, or unevenly, as with one spin in four, lies closer to parallel spins, at +30 meV per Co with the full k-points, but isn't counted as the best other state. The list leaves out further states, from +133 up.", "Band gap (r²SCAN+rVV10): none, so it is a metal. The density of states at the Fermi level, averaged over about 0.1 eV, is 0.58 per eV per atom. Its spin polarisation is 66%, in favour of the majority spin."]}, "run_times": {"this_calculation": ["r²SCAN+rVV10 single point, 8 runs: from 4 s (2 atoms, 500 k-points, spin-polarised) to 21 s (8 atoms, 512 k-points, spin-polarised, light settings) on 4 vCPUs (Intel Xeon), summing to 1.7 min.", "r²SCAN+rVV10 single point (8 atoms, 2,048 k-points, spin-polarised): 18 s on 16 vCPUs (Intel Xeon).", "r²SCAN+rVV10 relaxation (2 atoms, 3,456 k-points, spin-polarised, 5 steps): 9 s on 4 vCPUs (Intel Xeon).", "r²SCAN+rVV10 relaxation, 5 runs (spin-polarised): from 5 s (2 atoms, 8,192 k-points, 4 steps) to 20 s (4 atoms, 3,872 k-points, 5 steps) on 16 vCPUs, summing to 60 s.", "r²SCAN+rVV10 single point with band energies (2 atoms, 8,192 k-points, bands at 288 k-points, spin-polarised): 15 s on 4 vCPUs (Intel Xeon).", "Together these used 29 vCPU-minutes."]}}